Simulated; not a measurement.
{"film": "amorphous Ga–Zn oxide (Ga:Zn = 1:1)", "defect": "one added H", "method": "Plane-wave PAW DFT in VASP 6.6.1, with the potentials In_d, Ga_d_GW, Zn, O and H, at 450 eV, in a periodic amorphous cell of about 72 metal atoms, made self-consistent at the one k-point (¼, ¼, ¼). Each run begins with a rough one in PBEsol, which in a charged cell gives a BRMIX warning, as it starts from neutral atoms. Every run is a single point at a structure that r²SCAN relaxed in our DFT code, in a cell that a learned potential had quenched. A defect's structure is a minimum from a search about one site. It needn't be the lowest there, nor its charge the stable one. The cell has one defect for about 100 O, and a uniform background cancels any charge. Its O are matched to the perfect film's by the least movement, which also names any vacant site, and a distance from the defect is from the nearest of that site and its H. The O K edge is the absorption of X-rays by one O's 1s electron, in the dipole approximation, as the mean of three polarisations. The cell is made self-consistent, without spin, with a whole 1s electron or half of one taken from that O and from the cell, in the meta-GGA r²SCAN or LAK. With that density held, the empty levels are found at four special k-points. A line's energy is its level, plus the cost in total energy of the whole hole in the same functional, plus one constant for each method, which puts crystalline ZnO's highest peak at 537.6 eV, the median of seven published spectra, which span 1.1 eV. Lines are Gaussians, 1 eV wide at half height, and there are no vibrations or excitations of a second electron. Everything is for 528 to 548 eV. The edge is where the cross-section first reaches 0.25 Mb, the mean energy is weighted by it, and a peak is a maximum that stands out by 3% of the highest. An initial-state shift is the depth of r²SCAN's 1s level with no hole, less the mean in the perfect cell. For that, the levels of the half of the atoms that lie furthest from the defect are aligned with the perfect cell's. The O is the hydroxyl's, or at a vacancy the one within 4 Å whose level the vacancy changes most, up or down. It's compared with the O at the same site of the perfect film. A film's spectrum would be the mean over all its O. The initial-state shifts aren't corrected for the charged defect's periodic images or background. In, Ga and Zn count as bonded to O within 2.65, 2.35 and 2.5 Å, and to H within 2.45, 2.2 and 2.25, and H to O within 1.3.", "film's_making": "The film is modelled by 8 cubic, periodic and stoichiometric cells of 162 atoms, with no surface and no hydrogen of their own. A learned potential cooled each from a melt, at 10 K/ps from 1,900 to 700 K, at no pressure. r²SCAN relaxed the cells to zero pressure, though a cube keeps a shear stress of about 1 GPa, and aged them: it put a vacancy (neutral, and +2) or a proton at each O, or a hydride beside each metal atom, relaxed, undid that and relaxed again, and kept any form that was over 0.04 eV lower with no O–O or metal–metal bond. A wider search can still find lower ones. A sputtered or ALD film isn't made so, and its structure may differ.", "known_errors": "At three sites in r²SCAN with a whole hole, a 3×3×3 mesh in place of the four k-points changed the cross-section by 1% on average, and moved the edge and peaks by at most 0.1 eV, though a faint peak can come or go. No larger cell was tried, and no second code has repeated a spectrum.", "lab_check": "Six measured peaks of crystalline β-Ga₂O₃, In₂O₃ and Mg(OH)₂ were compared with our nearest ones. On the scale that we had fixed beforehand, from the highest peaks of ZnO and MgO, r²SCAN's with a whole hole were 1.0 eV off on average, or 30% of the peaks' spacing, which misses our bar of 15%. That matched different peaks of MgO, so after seeing the spectra we set the scale here on ZnO alone. On it the miss is 0.5 eV (15%) with a whole hole in either functional, which is no fresh test. Half a hole does as well on the oxides, but gives no separate first peak in the hydroxide. The heights weren't checked, and we found no measured spectrum of a film like these or of a defect.", "series": "O K edges: added H atoms in amorphous Ga–Zn oxide (Ga:Zn = 1:1)", "cell": {"name": "cell 6, site 107", "atoms_with_no_defect": "Ga36 Zn36 O90", "side_Å": 12.66, "film's_density_g/cm³": 5.17}, "charge": "+1", "hydrogen_is": "a hydroxyl", "atoms_within_4_Å_of_the_defect_or_described_below,_by_their_numbers_in_this_cell,_xyz_in_Å": "H 162: 0.00 0.00 0.00; O 98: -0.37 0.88 -0.19; O 81: 0.12 -2.08 0.57; O 141: 1.74 -0.63 -1.47; Ga 35: -2.18 1.04 0.16; Zn 44: 0.82 2.44 0.07; Ga 1: 1.65 -2.14 -0.47; Zn 51: 0.54 0.10 -2.81; Ga 17: 0.41 -1.94 2.40; O 107: 1.74 -0.73 2.49; O 80: 0.80 2.34 2.08; O 133: -2.97 0.00 1.47; O 85: -3.17 0.29 -1.20; O 84: -1.05 -1.13 3.11; O 154: 2.83 2.05 -0.12; Ga 4: 1.25 0.90 3.18; O 156: 0.33 2.02 -2.90; Zn 40: 3.22 0.55 -1.51; O 112: -2.39 2.84 0.24; O 128: -0.23 -1.74 -3.39; Zn 55: -1.06 -3.64 0.50; O 105: -1.89 -3.27 -1.20", "O": "atom 98", "is": "a hydroxyl's O", "neighbours_(and_how_many_O_each_metal_has)": "Ga at 1.85 Å (4 O), Zn at 1.97 Å (4 O); H at 0.971 Å", "from_the_defect_Å": 0.97, "in_the_perfect_film": "Ga at 1.80 Å (4 O), Zn at 1.91 Å (4 O), Zn at 1.95 Å (5 O)", "moved_from_there_Å": 0.18, "initial-state_shift_in_r²SCAN_eV": 0.84, "of_which_the_change_from_the_perfect_film_eV": 1.35, "absorption_in_the_perfect_film": {"cross-section_in_Mb_at_every_0.5_eV_from_528_eV": {"r²SCAN, whole hole": "0.00 0.00 0.00 0.00 0.00 0.01 0.03 0.09 0.20 0.40 0.61 0.78 0.93 1.02 1.06 0.97 0.80 0.75 0.76 0.75 0.70 0.60 0.51 0.51 0.57 0.61 0.67 0.64 0.52 0.39 0.33 0.32 0.34 0.34 0.34 0.39 0.43 0.40 0.37 0.39 0.40", "r²SCAN, half a hole": "0.00 0.00 0.00 0.00 0.00 0.02 0.05 0.12 0.22 0.33 0.46 0.59 0.75 0.97 1.13 1.06 0.94 0.92 0.91 0.92 0.90 0.80 0.68 0.65 0.66 0.75 0.86 0.82 0.64 0.51 0.45 0.44 0.42 0.40 0.43 0.48 0.46 0.43 0.44 0.46 0.45", "LAK, whole hole": "0.00 0.00 0.00 0.00 0.00 0.01 0.04 0.10 0.25 0.45 0.65 0.83 0.95 0.99 1.02 0.93 0.77 0.73 0.72 0.71 0.66 0.56 0.46 0.48 0.56 0.60 0.64 0.60 0.48 0.37 0.33 0.32 0.33 0.33 0.34 0.40 0.43 0.39 0.37 0.38 0.39"}, "peaks_in_eV_(and_Mb)": {"r²SCAN, whole hole": "535.0 (1.06), 541.1 (0.67), 546.0 (0.43)", "r²SCAN, half a hole": "535.1 (1.13), 541.1 (0.87), 545.6 (0.48)", "LAK, whole hole": "535.0 (1.02), 541.0 (0.64), 545.9 (0.43)"}, "edge_eV": {"r²SCAN, whole hole": 532.13, "r²SCAN, half a hole": 532.14, "LAK, whole hole": 532.01}, "mean_energy_eV": {"r²SCAN, whole hole": 538.73, "r²SCAN, half a hole": 539.11, "LAK, whole hole": 538.65}}, "absorption_with_the_defect": {"cross-section_in_Mb_at_every_0.5_eV_from_528_eV": {"r²SCAN, whole hole": "0.00 0.00 0.00 0.00 0.00 0.00 0.00 0.00 0.00 0.00 0.02 0.07 0.19 0.41 0.66 0.89 1.08 1.34 1.54 1.46 1.34 1.17 1.05 0.92 0.74 0.65 0.55 0.43 0.36 0.34 0.35 0.36 0.37 0.37 0.33 0.31 0.32 0.36 0.38 0.42 0.42", "r²SCAN, half a hole": "0.00 0.00 0.00 0.00 0.00 0.00 0.00 0.00 0.00 0.01 0.03 0.08 0.16 0.27 0.40 0.50 0.62 0.81 1.00 1.10 1.19 1.28 1.40 1.44 1.31 1.22 1.01 0.74 0.57 0.51 0.49 0.51 0.51 0.46 0.39 0.37 0.39 0.40 0.45 0.46 0.44", "LAK, whole hole": "0.00 0.00 0.00 0.00 0.00 0.00 0.00 0.00 0.00 0.00 0.03 0.08 0.21 0.43 0.70 0.95 1.15 1.39 1.54 1.42 1.26 1.09 0.96 0.85 0.71 0.63 0.52 0.41 0.35 0.35 0.36 0.36 0.36 0.36 0.33 0.31 0.32 0.36 0.39 0.42 0.42"}, "peaks_in_eV_(and_Mb)": {"r²SCAN, whole hole": "537.0 (1.54)", "r²SCAN, half a hole": "539.3 (1.45)", "LAK, whole hole": "537.0 (1.54)"}, "edge_eV": {"r²SCAN, whole hole": 534.15, "r²SCAN, half a hole": 534.4, "LAK, whole hole": 534.11}, "mean_energy_eV": {"r²SCAN, whole hole": 539.44, "r²SCAN, half a hole": 540.25, "LAK, whole hole": 539.38}}, "change_from_the_perfect_film_eV": {"edge": {"r²SCAN, whole hole": 2.02, "r²SCAN, half a hole": 2.26, "LAK, whole hole": 2.1}, "mean energy": {"r²SCAN, whole hole": 0.71, "r²SCAN, half a hole": 1.13, "LAK, whole hole": 0.73}}, "run_times": ["r²SCAN ground state, with core levels and field gradients, in VASP, 2 runs (162 to 163 atoms): 529 to 693 s each on 16 vCPUs (AMD EPYC).", "r²SCAN single point with a core hole, and its absorption at that density, in VASP, 2 runs (162 to 163 atoms): 1,845 to 1,890 s each on 16 vCPUs (Intel Xeon).", "r²SCAN single point with half a core hole, and its absorption at that density, in VASP, 2 runs (162 to 163 atoms): 1,778 to 2,074 s each on 16 vCPUs (AMD EPYC, Intel Xeon).", "LAK single point with a core hole, and its absorption at that density, in VASP, 2 runs (162 to 163 atoms): 1,249 to 2,262 s each on 16 vCPUs (Intel Xeon).", "LAK ground state, with core levels and field gradients, in VASP, 2 runs (162 to 163 atoms): 487 to 594 s each on 16 vCPUs (AMD EPYC, Intel Xeon)."]}